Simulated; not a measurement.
{"formula": "Ba2Ni3Fe8Sb2O22", "space_group": "C2/m", "property": "refractive index and optical absorption", "method": {"name": "r²SCAN+U by independent particles, moved to HSE06's gap, without excitons, local fields, phonons or spin–orbit coupling", "program": "dft", "known_error": "We have no test on magnets, and in our tests on 54 other crystals with direct gaps over 1.2 eV, it missed the refractive index measured below the gap by 3% on average."}, "notes": ["In a magnet one shift for all transitions is crude, and those within an ion's own shell, which colour many such crystals, are missing. If p, d or f levels of Sb form a band edge, spin–orbit coupling mixes them, which can brighten a weak or forbidden transition, though not one that parity forbids, and can shrink the spread between polarisations.", "The onsets share the error of HSE06's gap. In our tests on 44 magnetic insulators of 3d metals, HSE06 missed the measured gap, mostly an edge of absorption, by 0.7 eV on average, and was usually too wide.", "The remaining notes are on the crystal's structure and ground state.", "In our tests on oxides, the gap in r²SCAN with a U missed measured ones by 0.5 eV on average, and was about as often too wide as too narrow.", "r²SCAN+U can choose the wrong magnetic order, or give one to a crystal that really has none.", "With a U, an order of the d orbitals can distort a crystal far more than it really does."], "caution": "Some of these results are doubtful; see the notes after them.", "values": {"refractive_index_at_long_wavelengths": 2.15, "electronic_permittivity": 4.64, "refractive_index_at_589_nm": 2.28, "refractive_index_at_589_nm_by_polarisation": {"nearly perpendicular to the ab plane": 2.24, "along b": 2.28, "at 3° from a": 2.31}, "birefringence_at_long_wavelengths": 0.069, "birefringence_at_589_nm": 0.072, "abbe_number": null, "onset_of_direct_absorption_at_1_per_μm_eV": 2.78, "onset_above_band_gap_eV": 1.29, "onset_of_direct_absorption_at_10_per_μm_eV": 3.56, "direct_absorption_at_589_nm_per_μm": 0.2, "efficiency_of_an_ideal_solar_cell_0.5_μm_thick_by_direct_absorption_percent": 7.1}, "structure": {"cell": {"a": 10.327, "b": 5.901, "c": 14.25, "beta": 90.11}, "sites": [["Ba", "4i", 0.3307, 0, 0.4256], ["Ni", "2a", 0, 0, 0], ["Ni", "4i", 0.0022, 0, 0.6226], ["Fe", "4i", 0.1669, 0, 0.1717], ["Fe", "4i", 0.333, 0, 0.9549], ["Fe", "8j", 0.084, 0.2508, 0.8285], ["Sb", "4i", 0.3336, 0, 0.6762], ["O", "4i", 0.0003, 0, 0.2394], ["O", "4i", 0.1587, 0, 0.9139], ["O", "4i", 0.1816, 0, 0.5938], ["O", "4i", 0.3329, 0, 0.0906], ["O", "4i", 0.4987, 0, 0.2462], ["O", "8j", 0.0789, 0.239, 0.0868], ["O", "8j", 0.0959, 0.2673, 0.4072], ["O", "8j", 0.2498, 0.2498, 0.7558]], "relaxed_in": "r²SCAN+U (U = 2.4 eV on Ni and 2.5 eV on Fe)", "starting_structure": "a calculated one from the Materials Project"}, "ground_state": {"method": "r²SCAN+U", "program": "dft", "energy_above_hull_meV_per_atom": 42, "magnetic_order": "ferrimagnetic", "kind_of_order_is_decided_in_this_method": false}, "notes_on_the_results": {"notes": ["Every transition is moved up by 0.86 eV, which makes the least direct gap 2.04 eV, as in HSE06. The band gap in HSE06 is 1.49 eV, and without a phonon or the flip of a spin nothing is absorbed between the two.", "The transition across r²SCAN+U's least direct gap, at Γ, is weak: its Kane energy 2|p|²/m is 0.05 eV, as a mean over polarisations. The first transition at that point whose mean Kane energy is 1 eV or more lies 2.00 eV higher.", "Direct absorption that is under 1 per μm, but can still matter in a thick piece, begins at the least direct gap of 2.04 eV.", "Some polarisation reaches 1 per μm at 2.65 eV, and at 3.13 eV all of them do, a spread of 0.48 eV. The first polarisation lies along c and the last along b, 90° apart.", "Up to 9 eV, the mean ε₂, smoothed by 0.1 eV, has peaks of 4.6 at 5.0 eV and 4.1 at 6.8 eV.", "Light of 589 nm lies above the direct gap, so the index there is the real part of a complex one, which we haven't tested and which can change fast with the wavelength. The mean index rises by 0.0894 from 656 to 486 nm, for an Abbe number of 14.3, which doesn't count, since the crystal absorbs at or near those wavelengths.", "Sunlight (AM1.5G) offers 29.2 mA/cm² above the band gap of 1.49 eV, of which a film 500 nm thick on a mirror, with no reflection at its front, absorbs 6.6 by direct transitions. With only the radiative loss of a perfect absorber with that gap, a film's efficiency would be 7.1%.", "The remaining notes are on the crystal's structure and ground state.", "The crystal's relaxation began in space group P-3m1 with 37 atoms in the primitive cell, and didn't keep that symmetry.", "The magnetic order is undecided, since the lowest states are too close to rank with confidence.", "The gap depends on the order: in r²SCAN+U and on the same k-points, another state, with opposed spins and no net moment, has a gap that is 0.06 eV wider."]}, "run_times": {"this_property": ["HSE06 single point with band energies (37 atoms, 24 k-points, bands at 4 k-points, spin-polarised): 2.3 min on 32 vCPUs (Intel Xeon).", "r²SCAN+U single point with independent-particle optics (37 atoms, 120 k-points, 60-point k-mesh for the optics, 355 bands, k·p interpolation between the k-points, spin-polarised): 3.6 min on 16 vCPUs (Intel Xeon).", "r²SCAN+U single point with independent-particle optics (37 atoms, 120 k-points, 1 k-point for the optics, 111 empty bands, spin-polarised): 4.1 min on 16 vCPUs (Intel Xeon).", "Together these used 3.3 vCPU-hours."]}}